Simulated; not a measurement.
{"formula": "CoPS3", "space_group": "C2/m", "property": "relaxed structure and ground state", "method": {"name": "r²SCAN+D4", "program": "dft", "in_general": "The crystal is relaxed with density functional theory in a plane-wave PAW code, using r²SCAN+D4, with spin. That is r²SCAN, a meta-GGA functional, with the D4 correction for dispersion forces. DFT starts from a learned potential's guess (PET-MAD or PET-OMat) where that lies near the starting structure, and from the starting structure too where the guess goes far. A few collinear magnetic orders are tried wherever a moment survives, and the relaxation keeps the starting symmetry unless such an order lowers it. All this is at 0 K, for perfectly ordered crystals, without zero-point energy, spin–orbit coupling or a Hubbard U. D4 adds an attraction between pairs of atoms, whose strength goes by their elements, their numbers of neighbours and their estimated charges, and a term for triples. For many elements the pairs' strength can change abruptly with the number of neighbours, which put steps of up to 40 meV per atom in the energies of their measured crystals as we scaled the cells. Such steps turned up with Be, Na, Mg, K, Ca, Cr, Mn, Fe, Co, Ni, Rb, Sr, Tc, Ru, Pd, In, Sn, Cs, Ba, Eu, Re, Os, Tl and Pb, though seldom with some of them. Smaller ones, of up to about 7 meV per atom, also turned up with some of the other elements, most often Mo and W."}, "notes": ["The dispersion term of r²SCAN+D4 can change abruptly with an atom's number of neighbours. As we scaled measured crystals' cells, this put steps of up to 9 meV per atom in the energies of some with Co. We didn't check this crystal or its elements' references for such a step. One could make its cell and energy wrong."], "structure": {"cell": {"a": 5.871, "b": 10.209, "c": 6.641, "beta": 107.4}, "sites": [["Co", "4g", 0, 0.1689, 0], ["P", "4i", 0.4418, 0, 0.8287], ["S", "4i", 0.2429, 0, 0.2399], ["S", "8j", 0.2495, 0.1688, 0.758]], "relaxed_in": "r²SCAN+D4", "starting_structure": "a calculated one from the Materials Project", "before_relaxation": {"space_group": "C2/m", "cell": {"a": 5.77, "b": 9.993, "c": 6.86, "beta": 106.34}, "sites": [["Co", "4g", 0, 0.1667, 0], ["P", "4i", 0.4443, 0, 0.8357], ["S", "4i", 0.2189, 0, 0.2182], ["S", "8j", 0.25, 0.1773, 0.7826]]}}, "values": {"volume_Å3_per_atom": 18.99, "density_g_per_cm3": 3.25, "formation_energy_eV_per_atom": -0.378, "band_gap_eV": 0.86, "least_direct_gap_eV": 0.89, "magnetic_order": "antiferromagnetic", "net_spin_moment_μB_per_formula_unit": 0.0, "largest_atomic_spin_moment_μB": 2.44}, "notes_on_the_results": {"notes": ["Relaxed CoPS₃: space group C2/m, 10 atoms in the primitive cell, 18.99 Å³ per atom, 3.25 g/cm³", "Neighbours: Co has 6 S (2 at 2.47, 2 at 2.48 and 2 at 2.49 Å) [CoS₆ octahedron, angles 85 to 96°]. P has 3 S (1 at 2.03 and 2 at 2.04 Å) and 1 P at 2.17 Å. S1 has 1 P at 2.03 Å and 2 Co at 2.49 Å. S2 has 1 P at 2.04 Å and 2 Co at 2.47 and 2.48 Å. The shortest Co–Co distance is 3.37 Å.", "The strongest bonds, judged by their lengths, form layers, and the shortest contact between those is P–S at 3.73 Å.", "Formation energy: −0.378 eV per atom, from ferromagnetic fcc Co (space group Fm-3m; r²SCAN+D4 puts this form 26 meV per atom lower than hcp Co), black P (space group Cmce; measured enthalpies usually start from red P or else from white P, which lies higher) and orthorhombic S₈ (space group Fddd).", "Magnetism: antiferromagnetic, with no net moment. Spins are parallel out to 3.37 Å, and opposed in all of the Co–Co pairs at 3.45 Å. The moments within atomic spheres, whose radii are about 0.4 of each atom's shortest bond and so grow with it, are Co ±2.44, S2 ±0.06 μB.", "This is the lowest state found from 26 collinear starts. On one structure close to the final one, rougher runs with fewer k-points give the states these energies in meV per Co, by the share of Co–Co pairs that are opposed: this order (1/3 at 3.40 Å and all at 6.64 Å), −38; 1/3 at 3.40 Å and 1/4 at 6.64 Å, −38; 1/3 at 3.40 Å and none at 6.64 Å, −37; all at 3.40 Å and half at 6.64 Å, −27; parallel, 0. With each relaxed and with the full k-points, this state lies 39 meV per Co below parallel spins. The list leaves out further states, from −6.7 up.", "Band gap (r²SCAN+D4): 0.86 eV, indirect. The least direct gap is 0.89 eV. That is in the zone of the magnetic cell, which is twice as large as the crystal's primitive cell and folds its bands."]}, "run_times": {"this_calculation": ["The learned potential PET-OMat, first guess at the structure, which DFT may not use (10 atoms): 9 s on 4 vCPUs (AMD EPYC).", "r²SCAN+D4 single point, 2 runs (10 atoms): 10 s (180 k-points, light settings) and 20 s (48 k-points, spin-polarised) on 4 vCPUs (Intel Xeon).", "r²SCAN+D4 single point, 33 runs (spin-polarised, light settings): from 4 s (10 atoms, 180 k-points) to 42 s (20 atoms, 96 k-points) on 16 vCPUs, summing to 6.7 min.", "r²SCAN+D4 relaxation, 12 runs (spin-polarised): from 11 s (10 atoms, 567 k-points, 2 steps) to 45 s (20 atoms, 60 k-points, 10 steps) on 16 vCPUs, summing to 6.0 min.", "r²SCAN+D4 relaxation (10 atoms, 100 k-points, spin-polarised, 14 steps): 1.9 min on 16 vCPUs (AMD EPYC).", "r²SCAN+D4 single point with band energies, 2 runs (20 atoms, 120 k-points, spin-polarised): 50 s (bands at 118 k-points) and 51 s (bands at 32 k-points) on 16 vCPUs.", "Together these used 4.4 vCPU-hours."]}}